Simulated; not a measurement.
{"formula": "ThC", "space_group": "Fm-3m", "property": "relaxed structure and ground state", "method": {"name": "r²SCAN0", "program": "dft", "in_general": "The crystal is relaxed with density functional theory in a plane-wave PAW code, using r²SCAN0, a hybrid of r²SCAN with a quarter of exact exchange, with spin. DFT starts from a learned potential's guess (PET-MAD or PET-OMat) where that lies near the starting structure, and from the starting structure too where the guess goes far. A few collinear magnetic orders are tried wherever a moment survives, and the relaxation keeps the starting symmetry unless such an order lowers it. All this is at 0 K, for perfectly ordered crystals, without zero-point energy, spin–orbit coupling, a Hubbard U or long-range dispersion forces. Here r²SCAN relaxes each crystal first and searches its magnetic orders. r²SCAN0 then relaxes it again on a coarser k-mesh, and its energy is corrected to the usual mesh by the change that r²SCAN shows between the two. In HSE06, where we tested it, that leaves an error of about 2 meV per atom in an insulator, and up to 20 in a metal. Where both functionals give a crystal no moments and a gap of over 0.15 eV, and r²SCAN shows that the coarser mesh displaces its structure, that is corrected in the same way."}, "notes": ["Thorium has no stable isotope, so this crystal is radioactive.", "r²SCAN0 began from r²SCAN's result, and ran on a coarser k-mesh. Its energy is corrected to the usual mesh by the change that r²SCAN shows between the two, which in a metal leaves it uncertain by 5 to 20 meV per atom."], "structure": {"cell": {"a": 5.376}, "sites": [["Th", "4a", 0, 0, 0], ["C", "4b", 0.5, 0.5, 0.5]], "relaxed_in": "r²SCAN0", "starting_structure": "a calculated one from the Materials Project", "before_relaxation": {"space_group": "Fm-3m", "cell": {"a": 5.363}, "sites": [["Th", "4a", 0, 0, 0], ["C", "4b", 0.5, 0.5, 0.5]]}}, "values": {"volume_Å3_per_atom": 19.43, "density_g_per_cm3": 10.43, "formation_energy_eV_per_atom": -0.49, "band_gap_eV": 0.0, "magnetic_order": "none"}, "notes_on_the_results": {"notes": ["Relaxed ThC: space group Fm-3m, 2 atoms in the primitive cell, 19.43 Å³ per atom, 10.43 g/cm³", "Neighbours: Th has 6 C at 2.69 Å and 12 Th at 3.80 Å [ThC₆ octahedron]. C has 6 Th at 2.69 Å.", "Formation energy: −0.490 eV per atom, from fcc Th (space group Fm-3m) and graphite (space group P6_3/mmc).", "Magnetism: no moments. No lower state with moments came from a search in r²SCAN.", "r²SCAN had relaxed the crystal to 19.29 Å³ per atom.", "Band gap (r²SCAN0): none, so it is a metal."]}, "run_times": {"this_calculation": ["r²SCAN single point, 6 runs (2 atoms): from 3 s (11×11×11 k-mesh, light settings) to 5 s (11×11×11 k-mesh, spin-polarised, light settings) on 4 vCPUs (AMD EPYC), summing to 23 s.", "r²SCAN relaxation, 2 runs (2 atoms, 4 steps): 5 s (14×14×14 k-mesh) and 7 s (5,488 k-points) on 4 vCPUs (AMD EPYC).", "r²SCAN0 relaxation (2 atoms, 11×11×11 k-mesh, 4 steps): 1.9 min on 16 vCPUs (Intel Xeon).", "Together these used 32 vCPU-minutes."]}}